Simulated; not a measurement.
{"material": "amorphous SiO₂/largely crystalline HfO₂ with an oxide layer of 75% Dy and 25% Cs", "family": "dipole layers between amorphous silica and largely crystalline hafnia", "design": {"dopant": "Dy", "codopant": "Cs", "share": 25}, "added_cations_1e14_per_cm2": {"Cs": 1.81, "Dy": 5.44}, "method": "Learned potentials made this structure. NEP89 quenched the two films, and PET-MAD relaxed them, and then, with every mass set to 25 u, melted the middle of the stack at 5000 K, held it at 3200 K for 4.5 ps, cooled it to 1400 K in 9 ps and then to 100 K, and relaxed it. r²SCAN in our DFT code at 500 eV (PAW, Γ point, dipole correction) then relaxed it for up to 12 steps, towards 0.12 eV/Å. Atoms tagged 0 stayed where the potentials put them, and those tagged 2 moved as one body. The undoped stacks' and crystalline oxides' values were calculated beforehand in our DFT code, with the same PAW files. A threshold shift is the vacuum step of a blank, which is the same stack with a layer of HfO₂, less this stack's. The learned potential is poor for open 4f shells, so it melted Y in place of Dy, and only the DFT relaxation tells the two apart. There Dy is trivalent, with its 4f electrons held in the core, so their levels are left out of the gap.", "check_against_measurements": "This method missed its check: for six elements, differences between mean shifts were 0.32 V off, where 0.25 was allowed and predicting no change gives 0.44. That supports a large change's direction, and not its size. The other quantities are unchecked. No measured shift was compared for Cs. Measured with Dy alone, in other stacks: about −0.25 V from a 1 nm cap, of which an unknown share reached the interface (Van Elshocht et al., Journal of Vacuum Science and Technology B 27, 209, 2009).", "limits": "There is no silicon channel, gate metal or fixed charge, and the layer was put at the interface by hand. The potentials have no explicit long-range electrostatics. PET-MAD's energies favour large dipoles more than r²SCAN's do, so it probably exaggerates differences between layers. The slab's free faces can set its gap. The melt's height is fixed by an assumed volume for each oxide, which the added thickness mostly repeats.", "note": "This is one small glass. Its step scatters from glass to glass by 0.6 to 1.2 V, depending on the layer, so only the mean of many is a prediction. A state's shares are as our DFT code divides it among the atoms, and another division would give other shares.", "caution": "Some of these results are doubtful; see the notes after them.", "zero_of_the_shifts": "The blank only adds HfO₂ to HfO₂, which should shift nothing, yet its vacuum step lies 0.26 ± 0.05 V from that of the stack with no layer, for an unknown cause. So the zero of these shifts is unsure by about that much, and those from the blank were mostly more negative than the measured ones.", "threshold_shift_of_all_cells_V": {"mean": -0.76, "standard_error": 0.079, "cells": 125, "mean_from_the_stack_with_no_layer": -0.489}, "r2SCAN": {"vacuum_step_hafnia_less_silica_eV": -0.89, "slab_gap_eV": 4.118, "highest_filled_state_shares": {"O": 0.95, "Si": 0.02, "Hf": 0.01, "Cs": 0.01, "Dy": 0.01}, "lowest_empty_state_shares": {"O": 0.38, "Si": 0.0, "Hf": 0.62, "Cs": 0.0, "Dy": 0.0}, "threshold_shift_V": -0.965, "largest_force_left_eV_per_angstrom": 0.39, "dopants": {"Cs": {"effective_coordination_number": 7.41, "oxygen_bond_angstrom": 3.101, "share_of_its_oxygens_on_Si": 0.5, "share_of_its_oxygens_on_Hf": 0.5}, "Dy": {"effective_coordination_number": 5.36, "oxygen_bond_angstrom": 2.291, "share_of_its_oxygens_on_Si": 0.33, "share_of_its_oxygens_on_Hf": 0.58}}, "Si_O_Si_bridges": 45, "oxygens_on_one_Si": 6, "O_O_bonds": 0}, "structure_from_the_learned_potentials": {"cell_angstrom": [10.5, 10.5, 29.0], "elements": "O O O O O O O O O O Si O O Si O Si O Si Si Si O O Si O Si Si O O O O O O O O O Si Si Si Si O O O O Si Si Si Si O O O O O O Si O Si Si Si O Si Si O O O Si O O O O O O O Hf O O Hf O O O Hf Hf O Hf O Hf Hf Hf Hf O Hf O O Hf O O O Hf Hf Hf O O O O O O O O O O O O Hf Hf O Hf Hf O O O Hf O O Hf O O O O O Hf O O O O O O Hf O O Hf O O O O Hf O Cs O O O Dy Cs Dy Dy O Dy O O O Dy O O Dy", "tags": "000000101001100110010111001110000001011111110011010100101011101010111111111211222211112211212122112222211112221211221211111121212122122122112222111111111111111111", "positions_angstrom": [[5.554, 1.892, 6.004], [6.562, 4.452, 5.495], [10.26, 9.547, 7.441], [0.335, 1.472, 8.56], [4.855, 10.169, 7.368], [3.696, 0.195, 5.027], [8.392, 5.79, 11.641], [0.95, 10.071, 5.114], [10.399, 7.109, 12.637], [6.982, 8.707, 7.469], [5.445, 3.518, 6.298], [2.605, 7.385, 12.937], [5.347, 1.975, 10.93], [2.313, 3.588, 5.931], [0.058, 5.784, 7.706], [3.479, 7.373, 9.419], [1.741, 5.172, 12.062], [0.138, 5.9, 6.092], [1.889, 1.726, 8.163], [2.926, 8.766, 12.136], [4.656, 7.613, 8.273], [2.094, 7.153, 8.596], [1.316, 6.384, 13.067], [7.406, 3.482, 9.73], [2.177, 0.62, 5.487], [10.296, 10.442, 8.769], [6.255, 4.314, 11.944], [2.532, 1.243, 11.531], [7.859, 2.242, 12.138], [8.821, 9.131, 5.41], [3.919, 3.954, 5.84], [5.776, 3.847, 7.888], [0.394, 7.495, 5.742], [2.238, 0.575, 7.096], [6.264, 9.827, 5.228], [7.714, 9.589, 10.414], [7.304, 8.705, 5.855], [3.706, 2.031, 10.654], [0.914, 6.104, 8.985], [1.524, 9.581, 12.417], [8.766, 10.407, 9.414], [6.485, 5.849, 9.82], [3.25, 8.54, 10.526], [2.635, 4.896, 10.75], [7.601, 5.665, 5.938], [6.919, 4.729, 8.692], [9.157, 1.73, 13.085], [4.131, 9.561, 12.76], [7.612, 5.646, 7.56], [3.707, 6.031, 10.316], [9.173, 5.46, 5.491], [10.328, 1.089, 12.066], [2.057, 3.175, 7.479], [10.387, 9.056, 5.898], [0.81, 10.095, 10.026], [5.102, 0.3, 5.884], [6.742, 5.835, 11.453], [5.566, 8.991, 8.234], [1.583, 4.74, 9.544], [1.121, 0.329, 11.47], [6.746, 2.936, 11.162], [7.103, 7.134, 5.401], [6.18, 7.001, 12.395], [1.957, 2.213, 5.065], [9.433, 6.984, 11.304], [1.336, 4.87, 5.581], [6.217, 9.376, 9.683], [8.56, 8.22, 10.778], [3.454, 3.574, 11.056], [10.464, 6.688, 10.115], [3.166, 1.673, 9.181], [7.302, 10.13, 11.858], [4.97, 2.693, 18.356], [5.459, 10.19, 15.158], [3.564, 4.099, 18.879], [1.39, 7.254, 22.44], [6.85, 6.974, 18.206], [6.447, 4.118, 18.574], [8.39, 5.888, 23.916], [10.14, 4.588, 23.545], [4.893, 2.004, 22.443], [4.893, 5.885, 23.912], [10.066, 5.674, 19.785], [1.418, 9.713, 19.992], [1.504, 3.125, 18.602], [8.383, 8.427, 18.224], [6.638, 9.837, 23.542], [6.643, 4.592, 23.543], [3.271, 9.441, 18.069], [6.549, 0.158, 19.861], [6.639, 8.365, 22.15], [1.306, 4.521, 20.05], [1.39, 2.003, 22.444], [1.324, 7.039, 20.304], [1.389, 8.694, 23.965], [8.388, 0.635, 23.92], [4.915, 8.004, 18.196], [10.218, 0.463, 19.76], [10.138, 9.839, 23.543], [3.141, 3.114, 22.159], [10.141, 3.115, 22.157], [8.387, 8.694, 23.962], [4.894, 3.445, 23.97], [4.539, 7.25, 16.438], [10.31, 9.691, 18.017], [4.89, 6.669, 20.063], [1.728, 3.837, 16.727], [4.887, 0.635, 23.915], [10.14, 8.364, 22.153], [3.14, 8.366, 22.153], [4.893, 1.693, 20.22], [8.39, 7.253, 22.438], [2.97, 5.696, 19.923], [6.383, 9.477, 18.058], [4.889, 7.253, 22.438], [3.142, 4.588, 23.545], [1.424, 1.741, 20.322], [1.391, 5.884, 23.914], [4.942, 2.01, 16.494], [6.819, 5.746, 19.813], [10.061, 7.129, 18.322], [8.403, 9.744, 19.769], [1.297, 8.318, 18.494], [2.826, 6.845, 18.314], [8.391, 3.446, 23.97], [8.384, 7.028, 20.305], [10.138, 5.836, 21.958], [8.537, 1.76, 20.278], [8.39, 2.002, 22.445], [10.346, 1.833, 18.261], [1.39, 3.442, 23.973], [3.133, 0.587, 21.959], [8.398, 9.182, 16.355], [3.14, 5.838, 21.959], [10.136, 0.586, 21.96], [3.177, 0.252, 19.85], [4.89, 8.693, 23.966], [6.638, 0.587, 21.959], [8.404, 3.016, 18.618], [4.847, 9.57, 20.102], [1.387, 0.634, 23.917], [6.642, 5.837, 21.955], [6.643, 3.116, 22.156], [3.139, 9.84, 23.543], [10.033, 4.284, 18.235], [3.114, 3.116, 13.989], [6.766, 1.515, 18.388], [1.289, 5.786, 14.532], [3.05, 1.562, 18.262], [10.444, 9.674, 15.662], [7.517, 5.104, 14.896], [10.437, 2.686, 15.876], [6.069, 9.108, 13.269], [1.408, 8.182, 16.38], [2.552, 6.312, 16.195], [9.826, 3.005, 13.834], [8.34, 2.602, 16.593], [8.402, 4.504, 20.115], [7.062, 0.627, 16.229], [1.345, 0.847, 15.668], [8.825, 0.668, 14.327], [3.495, 0.312, 16.294]]}, "structure_after_r2SCAN": {"cell_angstrom": [10.5, 10.5, 29.0], "elements": "O O O O O O O O O O Si O O Si O Si O Si Si Si O O Si O Si Si O O O O O O O O O Si Si Si Si O O O O Si Si Si Si O O O O O O Si O Si Si Si O Si Si O O O Si O O O O O O O Hf O O Hf O O O Hf Hf O Hf O Hf Hf Hf Hf O Hf O O Hf O O O Hf Hf Hf O O O O O O O O O O O O Hf Hf O Hf Hf O O O Hf O O Hf O O O O O Hf O O O O O O Hf O O Hf O O O O Hf O Cs O O O Dy Cs Dy Dy O Dy O O O Dy O O Dy", "tags": "000000101001100110010111001110000001011111110011010100101011101010111111111211222211112211212122112222211112221211221211111121212122122122112222111111111111111111", "positions_angstrom": [[5.554, 1.892, 6.004], [6.562, 4.452, 5.495], [10.26, 9.547, 7.441], [0.335, 1.472, 8.56], [4.855, 10.169, 7.368], [3.696, 0.195, 5.027], [8.457, 5.71, 11.504], [0.95, 10.071, 5.114], [10.372, 7.108, 12.521], [6.982, 8.707, 7.469], [5.445, 3.518, 6.298], [2.555, 7.282, 12.991], [5.542, 1.939, 10.695], [2.313, 3.588, 5.931], [0.058, 5.784, 7.706], [3.527, 7.294, 9.445], [1.791, 5.126, 11.992], [0.138, 5.9, 6.092], [1.889, 1.726, 8.163], [2.976, 8.674, 12.217], [4.656, 7.613, 8.273], [2.158, 7.101, 8.599], [1.211, 6.281, 12.964], [7.586, 3.484, 9.551], [2.177, 0.62, 5.487], [10.296, 10.442, 8.769], [6.47, 4.116, 11.824], [2.934, 0.922, 11.393], [8.175, 2.124, 11.739], [8.821, 9.131, 5.41], [3.919, 3.954, 5.84], [5.776, 3.847, 7.888], [0.394, 7.495, 5.742], [2.238, 0.575, 7.096], [6.264, 9.827, 5.228], [7.709, 9.529, 10.432], [7.304, 8.705, 5.855], [3.893, 1.943, 10.532], [0.972, 6.056, 8.953], [1.575, 9.565, 12.372], [8.808, 10.389, 9.492], [6.436, 5.788, 9.825], [3.33, 8.412, 10.629], [2.661, 4.766, 10.686], [7.601, 5.665, 5.938], [6.919, 4.729, 8.692], [9.607, 2.022, 12.598], [4.138, 9.358, 13.014], [7.612, 5.646, 7.56], [3.743, 5.909, 10.282], [9.173, 5.46, 5.491], [10.75, 1.305, 11.625], [2.057, 3.175, 7.479], [10.387, 9.056, 5.898], [0.973, 10.001, 9.874], [5.102, 0.3, 5.884], [6.815, 5.683, 11.42], [5.566, 8.991, 8.234], [1.595, 4.663, 9.492], [1.404, 0.273, 11.264], [6.969, 2.83, 10.934], [7.103, 7.134, 5.401], [6.164, 6.702, 12.447], [1.957, 2.213, 5.065], [9.437, 6.944, 11.173], [1.336, 4.87, 5.581], [6.216, 9.4, 9.673], [8.518, 8.112, 10.606], [3.478, 3.436, 11.022], [10.559, 6.688, 10.077], [3.226, 1.696, 9.09], [7.318, 9.912, 11.925], [5.819, 3.123, 17.524], [6.031, 10.458, 14.808], [4.465, 4.505, 18.16], [2.239, 7.692, 21.556], [7.66, 7.374, 17.285], [7.273, 4.556, 17.718], [9.239, 6.326, 23.031], [10.989, 5.027, 22.66], [5.741, 2.443, 21.559], [5.741, 6.324, 23.028], [10.913, 6.104, 18.894], [2.247, 10.162, 19.133], [2.358, 3.558, 17.772], [9.222, 8.836, 17.424], [7.487, 10.276, 22.658], [7.492, 5.03, 22.658], [4.074, 9.865, 17.208], [7.374, 0.566, 19.02], [7.488, 8.803, 21.266], [2.15, 4.985, 19.172], [2.238, 2.441, 21.56], [2.18, 7.496, 19.408], [2.238, 9.132, 23.081], [9.237, 1.074, 23.035], [5.734, 8.453, 17.229], [11.041, 0.906, 18.899], [10.987, 10.278, 22.659], [3.99, 3.553, 21.274], [10.989, 3.553, 21.272], [9.236, 9.133, 23.078], [5.742, 3.883, 23.085], [5.362, 7.65, 15.427], [11.107, 10.128, 17.183], [5.725, 7.142, 19.145], [2.742, 4.371, 16.007], [5.736, 1.074, 23.03], [10.989, 8.803, 21.268], [3.989, 8.804, 21.268], [5.735, 2.109, 19.365], [9.238, 7.691, 21.553], [3.826, 6.154, 19.03], [7.247, 9.872, 17.276], [5.738, 7.692, 21.554], [3.99, 5.027, 22.661], [2.288, 2.18, 19.464], [2.24, 6.322, 23.029], [5.781, 2.464, 15.657], [7.639, 6.192, 18.924], [10.908, 7.544, 17.441], [9.248, 10.193, 18.943], [2.119, 8.773, 17.638], [3.671, 7.277, 17.375], [9.24, 3.884, 23.085], [9.203, 7.481, 19.396], [10.986, 6.274, 21.073], [9.371, 2.195, 19.43], [9.239, 2.441, 21.56], [11.178, 2.296, 17.437], [2.238, 3.881, 23.088], [3.981, 1.025, 21.074], [9.167, 9.478, 15.553], [3.989, 6.276, 21.074], [10.985, 1.025, 21.075], [4.007, 0.679, 18.996], [5.738, 9.132, 23.082], [7.486, 1.026, 21.074], [9.244, 3.445, 17.784], [5.66, 9.992, 19.236], [2.236, 1.073, 23.033], [7.491, 6.276, 21.071], [7.492, 3.554, 21.271], [3.987, 10.279, 22.659], [10.877, 4.724, 17.337], [4.425, 4.027, 13.733], [7.598, 1.934, 17.558], [1.135, 5.746, 14.448], [3.888, 1.999, 17.414], [11.164, 10.19, 14.836], [8.259, 5.729, 14.734], [11.214, 3.408, 15.07], [6.134, 8.807, 13.413], [2.177, 8.654, 15.54], [3.174, 6.766, 15.326], [10.177, 3.42, 13.113], [9.152, 3.094, 15.809], [9.243, 4.965, 19.229], [7.802, 0.982, 15.485], [2.015, 1.43, 14.874], [9.443, 1.001, 13.851], [4.125, 0.816, 15.49]]}, "notes_on_the_results": {"known_limit": "Where our DFT code holds a lanthanide's 4f shell in the core, it uses pslibrary's PAW files with an added f projector. That projector was set by agreement with VASP, so a repeat in VASP isn't wholly independent. "}, "run_times": ["melt and quench of 2 cells with the learned potential PET-MAD, 64 runs (162 atoms): 1,912 to 5,877 s each on 4 vCPUs (AMD EPYC, Intel Xeon).", "r²SCAN relaxation in our DFT code, 126 runs (162 atoms): 134 to 1,678 s each on 16 vCPUs (AMD EPYC, Intel Xeon).", "HSE06 single point in our DFT code, 4 runs (162 atoms): 499 to 772 s each on 16 vCPUs (AMD EPYC)."]}